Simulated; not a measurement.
{"formula": "BaAl4Se7", "space_group": "Pc", "property": "relaxed structure and ground state", "method": {"name": "r²SCAN", "program": "VASP 6.6.1", "in_general": "The crystal is relaxed with density functional theory in VASP, a plane-wave PAW code, using r²SCAN, a meta-GGA functional, with spin. DFT starts from a learned potential's guess (PET-MAD or PET-OMat) where that lies near the starting structure, and from the starting structure too where the guess goes far. A few collinear magnetic orders are tried wherever a moment survives, and the relaxation keeps the starting symmetry unless such an order lowers it. All this is at 0 K, for perfectly ordered crystals, without zero-point energy, spin–orbit coupling, a Hubbard U or long-range dispersion forces. VASP gives the energies, forces and stresses, and our own optimiser moves the atoms and the cell, with the stress corrected for the finite cutoff."}, "structure": {"cell": {"a": 7.684, "b": 6.572, "c": 14.829, "beta": 121}, "sites": [["Ba", "2a", 0, 0.1364, 0], ["Al", "2a", 0.0747, 0.3526, 0.3182], ["Al", "2a", 0.3315, 0.1284, 0.8225], ["Al", "2a", 0.5571, 0.345, 0.3039], ["Al", "2a", 0.5645, 0.4807, 0.0431], ["Se", "2a", 0.0074, 0.0073, 0.2707], ["Se", "2a", 0.238, 0.4059, 0.5004], ["Se", "2a", 0.2416, 0.4703, 0.7403], ["Se", "2a", 0.469, 0.0199, 0.2269], ["Se", "2a", 0.5612, 0.1309, 0.0057], ["Se", "2a", 0.7457, 0.4756, 0.7368], ["Se", "2a", 0.7744, 0.3603, 0.4882]], "relaxed_in": "r²SCAN", "starting_structure": "a measured one from the Crystallography Open Database", "before_relaxation": {"space_group": "Pc", "cell": {"a": 7.556, "b": 6.452, "c": 14.574, "beta": 121.23}, "sites": [["Ba", "2a", 0, 0.1407, 0], ["Al", "2a", 0.0733, 0.3463, 0.3164], ["Al", "2a", 0.3305, 0.1349, 0.8208], ["Al", "2a", 0.5577, 0.3379, 0.304], ["Al", "2a", 0.5623, 0.4901, 0.0431], ["Se", "2a", 0.0007, 0.0005, 0.2641], ["Se", "2a", 0.236, 0.3924, 0.5004], ["Se", "2a", 0.2373, 0.4784, 0.7371], ["Se", "2a", 0.472, 0.0114, 0.2268], ["Se", "2a", 0.5533, 0.1367, 0.0043], ["Se", "2a", 0.7458, 0.474, 0.7389], ["Se", "2a", 0.775, 0.353, 0.4914]]}}, "values": {"volume_Å3_per_atom": 26.74, "density_g_per_cm3": 4.13, "formation_energy_eV_per_atom": -1.297, "cohesive_energy_eV_per_atom": 4.14, "band_gap_eV": 2.96, "least_direct_gap_eV": 2.96, "magnetic_order": "none"}, "measured": ["Measured at 93 K: a = 7.556 Å, b = 6.452 Å, c = 14.574 Å and β = 121.23° (Mei et al., Dalton Transactions, 2011; COD 7015593). The relaxed volume is 5.7% larger. In the measured cell, the relaxed fractional coordinates put every atom within 0.09 Å of its measured place."], "notes_on_the_results": {"notes": ["Relaxed BaAl₄Se₇: space group Pc, 24 atoms in the primitive cell, 26.74 Å³ per atom, 4.13 g/cm³", "Neighbours: Ba has 11 Se at 3.42 to 4.13 Å [1 more Se at 4.27 Å]. Al1, Al2, Al3 and Al4 have 4 Se at 2.35 to 2.48 Å [AlSe₄ tetrahedron, angles 99 to 125°]. Se1, Se2 and Se4 have 2 Al at 2.35 to 2.37 Å (101 to 104° apart) and 2 Ba (1 at 3.52 to 3.56 and 1 at 4.00 to 4.13 Å). Se3 and Se6 have 3 Al at 2.42 to 2.48 Å and 1 Ba at 4.00 to 4.02 Å. Se5 has 2 Al at 2.36 Å (101° apart) and 1 Ba at 3.42 Å. Se7 has 2 Al at 2.36 and 2.39 Å (102° apart) and 2 Ba at 3.66 and 3.70 Å. The shortest Al–Al distance is 3.64 Å.", "Formation energy: −1.297 eV per atom, from bcc Ba (space group Im-3m), fcc Al (space group Fm-3m) and trigonal Se (space group P3_121).", "Magnetism: no moments survive from a start with parallel spins.", "Band gap (r²SCAN): 2.96 eV, direct, at the zone-boundary point k = (0, 0.5, 0). Here k is in the reciprocal axes of the conventional cell."]}, "run_times": {"this_calculation": ["The learned potential PET-MAD, first guess at the structure, which DFT may not use (24 atoms): 9 s on 4 vCPUs (AMD EPYC).", "VASP, r²SCAN single point (24 atoms, 8 k-points, spin-polarised, light settings): 6.2 min on 4 vCPUs (AMD EPYC).", "VASP, r²SCAN single point (24 atoms, 36 k-points): 3.9 min on 16 vCPUs (Intel Xeon).", "The learned potential PET-OMat, finite-difference Hessian to precondition DFT's relaxation (24 atoms): 10 s on 4 vCPUs (Intel Xeon).", "VASP, r²SCAN relaxation (24 atoms, 8 k-points, 4 steps): 5.7 min on 16 vCPUs (Intel Xeon).", "VASP, r²SCAN single point with band energies (24 atoms, 18 k-points, bands at 83 k-points): 13 min on 16 vCPUs (AMD EPYC).", "Together these used 6.4 vCPU-hours."]}}